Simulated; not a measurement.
{"formula": "Y6IrI10", "space_group": "P-1", "property": "Mössbauer parameters", "of": {"nucleus": "193Ir"}, "method": {"name": "r²SCAN+rVV10", "program": "dft", "known_error": "These runs use the DFT code's usual PAW data, as the ground state did."}, "notes": ["The hyperfine field rests on the calculated magnetic order, leaves out its orbital and dipolar parts, which can be as large, and isn't given as a value. It has hardly been tested at this nucleus, and may be several times off.", "Spin–orbit coupling is left out, which can move the gradients at and beside Ir and I. In our tests it moved some heavy elements' by next to nothing, and Bi's in Bi₂Se₃ by over half.", "The gradients are those of the magnetic state, whose order, uneven filling of the orbitals or slight distortion can give a site a gradient or an asymmetry that the structure's symmetry forbids.", "The remaining notes are on the crystal's structure and ground state.", "r²SCAN+rVV10 can choose the wrong magnetic order, or give one to a crystal that really has none."], "caution": "The crystal's structure or ground state is in some doubt; see the notes after the results.", "structure": {"cell": {"a": 7.621, "b": 9.524, "c": 9.621, "alpha": 107.77, "beta": 97.2, "gamma": 105.14}, "sites": [["Y", "2i", 0.0294, 0.7171, 0.9163], ["Y", "2i", 0.115, 0.0403, 0.7532], ["Y", "2i", 0.3583, 0.1288, 0.1693], ["Ir", "1a", 0, 0, 0], ["I", "2i", 0.0876, 0.3736, 0.8162], ["I", "2i", 0.209, 0.7316, 0.6428], ["I", "2i", 0.2705, 0.0919, 0.468], ["I", "2i", 0.3615, 0.4615, 0.2771], ["I", "2i", 0.451, 0.8102, 0.0932]], "relaxed_in": "r²SCAN+rVV10", "starting_structure": "a calculated one from the Materials Project"}, "values": {"sites": {"Ir": {"isomer_shift_mm_per_s": 3.38, "quadrupole_splitting_mm_per_s": 7.56, "Vzz_1e21_V_per_m2": 49.0, "asymmetry": 0.05, "Vzz_axis": "towards a neighbouring Y", "contact_hyperfine_field_T": null}}}, "ground_state": {"method": "r²SCAN+rVV10", "program": "dft", "energy_above_hull_meV_per_atom": 0, "magnetic_order": "ferromagnetic", "kind_of_order_is_decided_in_this_method": false}, "notes_on_the_results": {"notes": ["The parameters are for atoms at rest. Velocities are for the γ ray of 73 keV. The splitting has the sign of eQVzz, for the ground level's tabulated quadrupole moment Q of +751 mb (Stone, IAEA, INDC(NDS)-0833, 2021).", "At Ir the calculation gives a contact hyperfine field of −27.8 T, counted as positive along the crystal's net spin moment.", "By Löwdin's projections in the DFT code, Ir's d orbitals hold 7.90 electrons, and dxy + dx²−y² − (dxz + dyz)/2 − dz² is −0.01, with z along the axis of Vzz. These counts move charge from anions to cations, so they compare only between sites with like neighbours, and to about 0.03 electron. A positive imbalance makes Vzz more positive, but uneven p orbitals, which aren't counted, often outweigh it.", "The isomer shift is against Ir metal, from the density at the nucleus by a straight line that is fitted to the measured shifts of 7 sites. So few sites make the known error itself unsure, and five of them are complex ions, which we calculated in salts of our own choice.", "The remaining notes are on the crystal's structure and ground state.", "The magnetic order is undecided, since a rougher run with opposed spins, which are slight within the atomic spheres, ended near or below parallel spins and wasn't followed up.", "In r²SCAN+rVV10, a gap as narrow as this crystal's is often half the real one, or less."]}, "run_times": {"this_property": ["r²SCAN+rVV10 single point with electric field gradients (17 atoms, 80 k-points, spin-polarised): 4.6 min on 16 vCPUs (Intel Xeon).", "r²SCAN+rVV10 single point (17 atoms, 80 k-points, spin-polarised): 2.4 min on 16 vCPUs (AMD EPYC).", "Together these used 1.8 vCPU-hours."]}}